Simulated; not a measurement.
{"fragment": "Hf(HCl)(NH2)CpCl", "formula": "HfC5H8NCl2", "abbreviations": {"Cp": "cyclopentadienyl, C5H5"}, "face": "HfN(100)", "about": "Part of a network of reactions for the thermal atomic layer deposition of HfN on itself. The slab was cut from the crystal at rev-vdW-DF2's lattice (a = 4.529 Å), and is 6.9 Å thick, with its lowest 50% of atoms held and Hf and N outermost. In rev-vdW-DF2 it had the lowest surface energy of 6 endings with the film's own formula, of 6 low-index faces that aren't polar, each in its smallest cell. In rev-vdW-DF2's tests of this slab with Cl, CO and an adatom, a finer k-mesh than the energies' moved an energy of adsorption by up to 0.02 eV (1.1%), a wider cell (where the site was the same) by 0.01 eV (0.6%), and more held layers by 0.07 eV (3.0%), where the percentages are of those energies' mean size. Its low work function can bring the program's warning of density in the vacuum, but 7.5 Å more vacuum moved the energies of NH₃, NH₂ and Br by at most 0.001 eV (0.1% of their binding). Vibrations are taken on a rigid slab, so by the reduced mass the stretch of a bond to one of its N, other than H's, can be a quarter or more too low.", "method": "Plane-wave PAW DFT. rev-vdW-DF2 made the structures and vibrations, from starts that learned potentials proposed, and r²SCAN+rVV10, optB88-vdW and RPBE are single points on those structures. optB88-vdW is close kin to rev-vdW-DF2, so their agreement shows little, and RPBE has no dispersion, so it binds large fragments too weakly. A star marks what is adsorbed. Each fragment is alone in its cell on a clean face, where a film that grows is crowded and rough. Energies are electronic, with no zero-point energy unless they say so. The slab is Hf40N40, with its lowest 40 atoms held, in a cell of 1.03 nm² by 27.5 Å, with a dipole correction. Its k-mesh is 2×2 shifted for structures and 3×3 for energies, which are extrapolated from a Gaussian smearing of 0.2 eV. Each energy had a search for lower electronic states. rev-vdW-DF2's also tested for a magnet, and the other methods have spin only where it found one. Free molecules and solids were relaxed in rev-vdW-DF2 too, in cells and meshes of their own, and each method has one cutoff for them and the slab. Atoms count as bonded within 1.22 times the sum of their covalent radii plus 0.1 Å, and hollows of different stacking aren't told apart. Wavenumbers are with the slab held still, so by the reduced mass the stretch of a bond to one of its atoms is too low, by up to about half where that atom is much the lighter.", "search": "The learned potential PET-MAD relaxed 112 starts, which were made by docking it at random sites. It then tried 96 changes to the lowest. Another learned potential relaxed 144 more starts. DFT relaxed 6 of the proposed structures. Its state came from none of those searches' starts, but from a second search or a saddle's descent.", "known_errors": ["Against 9 binding energies of H, O and small molecules on Ru, Rh and Ir, derived from measurements, the mean absolute error was 0.33 eV (29% of the mean size) in rev-vdW-DF2, 0.49 (43%) in r²SCAN+rVV10, 0.33 (29%) in optB88-vdW and 0.29 (25%) in RPBE. In rev-vdW-DF2, all of them were too strong. RPBE's error is mostly that of NH₃ and two alkanes, which it binds too weakly or not at all. In rev-vdW-DF2, 7 differences between them of over 0.2 eV (0.61 on average) were 25% off, and 100% had the right sign. So rev-vdW-DF2 missed our pass mark (0.2 eV and 25%, with differences under 50% off and 85% right in sign). Trends between faces are barely tested. No measured case had a halogen, a precursor or a large ligand, or was on Mo or a compound.", "In all 26 whole reactions that were checked against tabulated enthalpies (of metal halides, carbonyls and RuO₄), all four methods put the way from the gaseous precursor to the film too far uphill, by a mean 1.6 to 1.9 eV a molecule (47% to 57% of the mean size). Their spread doesn't show this error, and how it's shared among the steps is unknown.", "A random 75 early fragments were searched again, about three times as hard and from another seed. In rev-vdW-DF2 that found a state over 0.1 eV lower (3% of a mean formation energy) in 6 of them, by at most 0.8 eV. The larger ones among them had had about 50 to 65 starts on PET-MAD, where later ones have 112."], "first_starts_that_became_something_else_on_PET-MAD": {"Hf(NH2)CpCl2* + H*": 43, "Hf(NH2)CpCl* + HCl*": 26, "HfH(NH2)CpCl* + Cl*": 11, "Hf(NH2)CpCl* + Cl* + H*": 9, "others": 10}, "formation_energy_eV": {"reaction": "Hf(solid) + 5 CH4(g) + 2 HCl(g) + NH3(g) → Hf(HCl)(NH2)CpCl* + 8.5 H2(g)", "rev-vdW-DF2": 0.39, "r²SCAN+rVV10": 0.08, "optB88-vdW": -0.01, "RPBE": 3.53, "range": "3.54 eV, 353% of their mean size (0.40 eV without RPBE)", "signs": "too near zero to tell"}, "in_rev-vdW-DF2": {"bonded": "Hf to 4 Hf and 1 N; C to 2 Hf (×3); C to 1 Hf (×2); Cl to 1 Hf; N to 1 Hf", "bonds_to_the_slab_Å": {"Hf1–N(s)": [2.09], "Hf1–Hf(s)": [3.02, 3.06, 3.15, 3.17], "C2–Hf(s)": [2.39, 2.69], "C4–Hf(s)": [2.49], "C6–Hf(s)": [2.48], "C8–Hf(s)": [2.39, 2.58], "C10–Hf(s)": [2.48, 2.52], "Cl14–Hf(s)": [2.72], "N15–Hf(s)": [2.28]}, "own_bonds_Å": {"Hf1–C4": 2.25, "C2–C4": 1.51, "Hf1–C6": 2.3, "C4–C6": 1.58, "C6–C8": 1.53, "C2–C10": 1.49, "C8–C10": 1.51, "Hf1–Cl12": 3.11, "Cl12–H13": 1.31, "Hf1–Cl14": 2.55, "Hf1–N15": 2.2}, "bader_charge_e": -1.73, "bader_charges_e": {"Hf1": 1.84, "C2": -0.32, "C4": -0.53, "C6": -0.52, "C8": -0.35, "C10": -0.35, "Cl12": -0.34, "Cl14": -0.74, "N15": -1.32}, "work_function_eV": {"clean": 2.87, "with_it": 2.81}, "d_band_centre_of_the_bonded_atoms_when_clean_eV": 1.44, "largest_move_of_a_slab_atom_Å": 0.3, "wavenumbers_cm-1": "45 60 61 73 89 99 132 155 172 177 223 246 281 295 300 323 339 353 374 414 449 506 516 607 631 672 700 718 754 762 819 865 888 906 950 1008 1028 1127 1168 1205 1229 1250 1478 2575 2803 2852 2913 2926 2945 3339 3415", "structure_Å": "Hf1 0.00 0.00 2.05; C2 -3.70 -0.11 2.06; H3 -4.33 0.59 2.64; C4 -2.23 -0.03 2.40; H5 -2.07 0.53 3.35; C6 -1.69 -1.52 2.44; H7 -1.32 -1.85 3.43; C8 -2.89 -2.38 2.03; H9 -2.95 -3.31 2.62; C10 -4.13 -1.53 2.01; H11 -4.97 -1.84 2.66; Cl12 0.22 0.11 5.15; H13 0.77 1.20 4.70; Cl14 1.15 2.20 2.66; N15 1.81 -1.24 2.24; H16 2.57 -0.78 2.76; H17 1.73 -2.20 2.60; Hf(s) 1.00 1.94 -0.04; Hf(s) 2.05 -1.17 -0.03; Hf(s) -2.16 0.87 0.08; Hf(s) -1.16 -2.23 0.12; N(s) -0.03 -0.17 -0.03; Hf(s) -4.99 -0.20 0.06; Hf(s) -4.05 -3.08 0.07"}, "doubts": ["Some of these results are doubtful; see the notes after them."], "notes_on_the_results": {"doubts": ["In DFT 5 of its 6 starts didn't stay whole, and the lowest of those became HfH(NH2)CpCl2*, so this minimum may be a high and short-lived one, whose energy is no guide to how strongly the face binds it."]}, "run_times": ["a search for a fragment's poses with the learned potential PET-MAD (97 atoms): 1,528 s on 16 vCPUs (Intel Xeon).", "relaxations with a learned potential, and not DFT (97 atoms): 37 s on one shared H100.", "rev-vdW-DF2 relaxation of a slab, 7 runs (80 to 97 atoms): 41 to 4,582 s each on 16 vCPUs (AMD EPYC, Intel Xeon).", "rev-vdW-DF2 single point on a slab, with a search for lower electronic states, 3 runs (80 to 97 atoms): 36 to 939 s each on 16 vCPUs (AMD EPYC).", "r²SCAN+rVV10 single point on a slab, with a search for lower electronic states, 2 runs (80 to 97 atoms): 328 to 411 s each on 16 vCPUs (Intel Xeon).", "optB88-vdW single point on a slab, with a search for lower electronic states, 2 runs (80 to 97 atoms): 99 to 101 s each on 16 vCPUs (AMD EPYC, Intel Xeon).", "RPBE single point on a slab, with a search for lower electronic states, 2 runs (80 to 97 atoms): 70 to 116 s each on 16 vCPUs (Intel Xeon).", "rev-vdW-DF2 force constants of an adsorbate by finite differences in the DFT code, 3 runs (97 atoms): 616 to 2,608 s each on 16 vCPUs (AMD EPYC, Intel Xeon)."]}